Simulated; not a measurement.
{"formula": "BaLa(BO3)2", "space_group": "C2/c", "property": "magnetic moments under pressure", "method": {"name": "r²SCAN, from cells of slightly less and more volume with the shape and atoms relaxed, at 0 K", "program": "dft", "known_error": "In our tests of r²SCAN on three strongly magnetic metals, the net moment's fall with pressure was within 12% of the measured one in two of them, but three times too small in YFe₂, and in 29 crystals whose d ln m/d ln V was 1 or more, another meta-GGA found no magnetic order in half, and typically differed by a factor of two in the rest."}, "notes": ["The remaining notes are on the crystal's structure and ground state.", "r²SCAN can give a metal moments that are too large, or that the real one lacks, and can choose the wrong order."], "caution": "The crystal's structure or ground state is in some doubt; see the notes after the results.", "values": {"log_moment_slope_with_log_volume": 0.19, "hydrostatic_bulk_modulus_GPa": 73.7}, "structure": {"cell": {"a": 8.68, "b": 10.184, "c": 7.107, "beta": 111.39}, "sites": [["Ba", "4e", 0, 0.1441, 0.25], ["La", "4e", 0, 0.5973, 0.25], ["B", "8f", 0.2466, 0.3814, 0.2698], ["O", "8f", 0.0952, 0.3853, 0.1147], ["O", "8f", 0.1691, 0.2338, 0.679], ["O", "8f", 0.1995, 0.0072, 0.6185]], "relaxed_in": "r²SCAN", "starting_structure": "a calculated one from the Alexandria database"}, "ground_state": {"method": "r²SCAN", "program": "dft", "energy_above_hull_meV_per_atom": 89, "magnetic_order": "ferromagnetic", "kind_of_order_is_decided_in_this_method": false}, "notes_on_the_results": {"notes": ["With 2% less and more volume (steps of 0.02 in ln V), and the shape and atoms relaxed, in the same magnetic order, the pressure changes by +1.56 and −1.39 GPa, which is a bulk modulus of 73.7 GPa. Each 1% of volume changes a by 0.27%, b by 0.31% and c by 0.41%, and the angles too.", "The integral of the spin density's size, which is 0.12 μB per atom, changes by −0.38% when squeezed and by +0.38% when stretched, so d ln m/d ln V is 0.19. The net moment doesn't change.", "The remaining notes are on the crystal's structure and ground state.", "The magnetic order is undecided, since a rougher run with opposed spins, which are slight within the atomic spheres, ended near or below parallel spins and wasn't followed up.", "The crystal's carriers and moments are those of holes in its anions' p bands. A functional without exact exchange spreads such holes too far, and so can a hybrid on the same symmetric structure. A real crystal would probably trap them, on single anions or in bonds between two, and not be a magnetic metal."]}, "run_times": {"this_property": ["r²SCAN relaxation in a fixed cell, 9 runs (20 atoms, 324 k-points, spin-polarised): from 47 s (3 steps) to 76 s (6 steps) on 16 vCPUs (AMD EPYC), summing to 9.0 min."]}}